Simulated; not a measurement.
{"material": "amorphous SiO₂/largely crystalline HfO₂ with an oxide layer of 75% Gd and 25% Mg", "family": "dipole layers between amorphous silica and largely crystalline hafnia", "design": {"dopant": "Gd", "codopant": "Mg", "share": 25}, "added_cations_1e14_per_cm2": {"Gd": 5.44, "Mg": 1.81}, "method": "Learned potentials made this structure. NEP89 quenched the two films, and PET-MAD relaxed them, and then, with every mass set to 25 u, melted the middle of the stack at 5000 K, held it at 3200 K for 4.5 ps, cooled it to 1400 K in 9 ps and then to 100 K, and relaxed it. r²SCAN in VASP at 420 eV (PAW, Γ point, dipole correction) then relaxed it for up to 12 steps, towards 0.12 eV/Å. Atoms tagged 0 stayed where the potentials put them, and those tagged 2 moved as one body. A threshold shift is the vacuum step of a blank, which is the same stack with a layer of HfO₂, less this stack's. The learned potential is poor for open 4f shells, so it melted Y in place of Gd, and only the DFT relaxation tells the two apart. There Gd is trivalent, with its 4f electrons held in the core, so their levels are left out of the gap. Our DFT code has no PAW file of Eu, Gd or Yb with 4f in the core, so VASP calculated these cells. The undoped ones are our DFT code's.", "check_against_measurements": "This method missed its check: for six elements, differences between mean shifts were 0.32 V off, where 0.25 was allowed and predicting no change gives 0.44. That supports a large change's direction, and not its size. The other quantities are unchecked. Measured with Gd alone, in other stacks: about −0.35 V from a cap of unknown dose, though +0.11 V without the gate's silicon overlayer (Caraveo-Frescas et al., Applied Physics Letters, 2012).", "limits": "There is no silicon channel, gate metal or fixed charge, and the layer was put at the interface by hand. The potentials have no explicit long-range electrostatics. PET-MAD's energies favour large dipoles more than r²SCAN's do, so it probably exaggerates differences between layers. The slab's free faces can set its gap. The melt's height is fixed by an assumed volume for each oxide, which the added thickness mostly repeats.", "note": "This is one small glass. Its step scatters from glass to glass by 0.6 to 1.2 V, depending on the layer, so only the mean of many is a prediction. A state's shares are of its weight inside VASP's PAW spheres, and another division would give other shares.", "zero_of_the_shifts": "The blank only adds HfO₂ to HfO₂, which should shift nothing, yet its vacuum step lies 0.26 ± 0.05 V from that of the stack with no layer, for an unknown cause. So the zero of these shifts is unsure by about that much, and those from the blank were mostly more negative than the measured ones.", "threshold_shift_of_all_cells_V": {"mean": -0.456, "standard_error": 0.075, "cells": 126, "mean_from_the_stack_with_no_layer": -0.186}, "r2SCAN": {"vacuum_step_hafnia_less_silica_eV": 0.307, "slab_gap_eV": 3.588, "highest_filled_state_shares": {"O": 0.94, "Si": 0.0, "Hf": 0.06, "Gd": 0.0, "Mg": 0.0}, "lowest_empty_state_shares": {"O": 0.4, "Si": 0.32, "Hf": 0.16, "Gd": 0.13, "Mg": 0.0}, "threshold_shift_V": -1.273, "largest_force_left_eV_per_angstrom": 0.091, "dopants": {"Gd": {"effective_coordination_number": 5.17, "oxygen_bond_angstrom": 2.274, "share_of_its_oxygens_on_Si": 0.42, "share_of_its_oxygens_on_Hf": 0.62}, "Mg": {"effective_coordination_number": 3.45, "oxygen_bond_angstrom": 1.991, "share_of_its_oxygens_on_Si": 0.29, "share_of_its_oxygens_on_Hf": 0.71}}, "Si_O_Si_bridges": 43, "oxygens_on_one_Si": 10, "O_O_bonds": 0}, "HSE06_on_that_structure": {"slab_gap_eV": 4.506}, "structure_from_the_learned_potentials": {"cell_angstrom": [10.5, 10.5, 29.0], "elements": "O Si Si Si O O O Si O O O O O O O Si O O Si Si O O Si O O Si O O Si O Si O Si O Si O O O Si O O O O O Si Si O O O Si O O O O Si O O Si O O O O O Si O Si O Si Si Si O O O O Hf O O O Hf Hf O Hf O Hf Hf O O Hf O O O O Hf O O O O Hf Hf O O O Hf O O Hf O O O O Hf O Hf Hf O O Hf Hf Hf O O O O O O O O O Hf O O Hf Hf Hf Hf O O O O Hf O O O O Gd Mg O Gd O Gd O O O Mg Gd O O O Gd O Gd O O", "tags": "0001010110010101001110110111000101111000000100001001010101111010110001011212121111122222121211121222222211212221121212112122121111212212112221111111111111111111111", "positions_angstrom": [[7.743, 0.365, 5.58], [9.655, 6.299, 8.198], [7.18, 1.645, 6.455], [6.034, 8.176, 12.649], [1.966, 5.513, 5.782], [2.378, 3.943, 9.65], [10.245, 7.582, 7.413], [2.035, 8.978, 10.267], [1.732, 10.416, 10.936], [6.762, 8.245, 5.385], [7.498, 1.3, 8.033], [8.97, 8.615, 11.738], [8.402, 5.485, 7.548], [5.709, 9.721, 12.701], [0.429, 5.288, 8.12], [9.796, 4.914, 15.502], [3.124, 0.401, 6.806], [3.268, 7.054, 7.544], [9.822, 7.554, 10.923], [1.052, 3.811, 10.62], [7.274, 4.88, 10.4], [9.973, 4.476, 5.828], [5.956, 5.762, 10.891], [6.4, 7.283, 11.344], [5.882, 6.712, 7.373], [0.88, 5.824, 12.897], [8.435, 0.469, 12.682], [7.259, 10.375, 10.177], [1.796, 0.036, 7.676], [5.55, 1.588, 6.255], [4.544, 6.226, 8.131], [0.733, 8.064, 10.333], [3.195, 3.532, 8.222], [9.157, 6.812, 9.65], [8.481, 3.987, 11.061], [0.44, 5.503, 14.422], [9.971, 4.127, 10.294], [1.057, 1.199, 8.57], [6.973, 10.341, 8.582], [4.412, 6.795, 5.246], [4.245, 4.676, 7.748], [9.366, 8.758, 5.394], [4.045, 2.17, 8.331], [5.22, 4.957, 12.083], [7.913, 9.271, 5.974], [8.308, 4.665, 6.151], [7.144, 5.593, 5.347], [2.264, 9.379, 8.722], [1.04, 2.271, 11.081], [2.872, 6.86, 5.966], [5.365, 10.351, 8.224], [4.885, 6.136, 9.701], [7.734, 9.245, 7.623], [3.184, 8.222, 11.147], [6.051, 6.814, 5.761], [9.735, 0.51, 10.292], [7.751, 3.126, 6.125], [8.334, 0.747, 11.052], [0.214, 4.604, 16.822], [4.678, 7.417, 13.291], [10.226, 6.447, 12.041], [1.903, 3.441, 7.21], [7.205, 7.778, 13.745], [0.908, 4.65, 6.688], [1.507, 4.549, 12.049], [3.218, 7.927, 12.757], [0.64, 10.018, 6.705], [0.274, 8.526, 6.214], [4.538, 0.976, 7.373], [0.762, 0.974, 10.182], [1.712, 7.989, 5.576], [8.0, 2.367, 11.056], [6.316, 7.483, 20.122], [2.228, 5.773, 21.933], [5.36, 2.395, 19.443], [10.201, 2.278, 21.726], [6.441, 6.608, 16.902], [2.229, 9.274, 21.936], [1.994, 2.318, 19.644], [1.887, 7.977, 18.125], [8.706, 6.076, 15.681], [6.248, 5.528, 18.743], [1.959, 2.06, 17.62], [3.695, 9.272, 23.333], [6.359, 0.529, 22.231], [7.474, 2.281, 21.934], [4.946, 5.779, 21.749], [6.359, 7.527, 22.232], [9.532, 3.345, 15.088], [4.99, 0.526, 23.706], [0.059, 8.695, 14.183], [7.805, 4.029, 23.75], [0.733, 2.444, 15.983], [4.435, 6.311, 18.861], [5.668, 3.746, 17.798], [7.472, 9.279, 21.936], [3.783, 9.053, 18.507], [3.694, 2.272, 23.333], [8.951, 2.278, 23.314], [10.244, 7.528, 23.681], [7.803, 0.53, 23.749], [10.2, 5.777, 21.726], [3.693, 5.773, 23.331], [4.946, 9.278, 21.75], [1.542, 7.265, 20.073], [3.376, 0.345, 17.596], [2.546, 7.522, 23.75], [1.489, 9.879, 17.399], [2.547, 4.023, 23.749], [4.99, 7.524, 23.706], [1.115, 0.523, 22.214], [8.302, 9.173, 15.818], [8.242, 7.525, 17.193], [1.114, 4.022, 22.211], [6.254, 0.555, 20.076], [2.546, 0.522, 23.754], [5.59, 9.19, 19.559], [8.951, 5.776, 23.314], [3.036, 5.542, 19.909], [3.659, 3.663, 19.741], [10.245, 4.024, 23.682], [6.771, 3.916, 14.831], [10.242, 0.527, 23.682], [4.99, 4.026, 23.708], [5.442, 1.036, 17.567], [4.947, 2.279, 21.75], [2.008, 5.88, 18.124], [7.032, 1.253, 15.319], [7.506, 0.224, 16.929], [3.468, 0.161, 15.627], [2.229, 2.271, 21.936], [8.755, 9.16, 13.695], [1.114, 7.524, 22.212], [8.95, 9.277, 23.314], [1.586, 9.514, 15.178], [7.473, 5.778, 21.934], [10.243, 7.89, 18.102], [6.422, 4.016, 20.141], [7.804, 7.527, 23.748], [6.359, 4.028, 22.232], [10.2, 9.277, 21.726], [3.658, 1.189, 19.455], [1.006, 0.652, 20.027], [1.159, 4.173, 20.064], [6.265, 5.924, 14.82], [10.393, 10.336, 18.662], [8.647, 4.281, 12.613], [5.352, 2.698, 15.823], [2.246, 6.675, 13.16], [3.679, 3.898, 13.192], [0.592, 0.752, 15.076], [2.138, 7.682, 16.121], [8.278, 6.042, 18.651], [4.37, 0.192, 13.773], [2.326, 5.458, 15.985], [2.08, 3.388, 14.998], [9.132, 0.902, 17.681], [2.828, 9.288, 13.53], [10.31, 5.844, 19.341], [4.252, 4.932, 15.07], [7.955, 2.548, 13.722], [7.081, 9.066, 18.122], [4.611, 2.127, 13.742]]}, "structure_after_r2SCAN": {"cell_angstrom": [10.5, 10.5, 29.0], "elements": "O Si Si Si O O O Si O O O O O O O Si O O Si Si O O Si O O Si O O Si O Si O Si O Si O O O Si O O O O O Si Si O O O Si O O O O Si O O Si O O O O O Si O Si O Si Si Si O O O O Hf O O O Hf Hf O Hf O Hf Hf O O Hf O O O O Hf O O O O Hf Hf O O O Hf O O Hf O O O O Hf O Hf Hf O O Hf Hf Hf O O O O O O O O O Hf O O Hf Hf Hf Hf O O O O Hf O O O O Gd Mg O Gd O Gd O O O Mg Gd O O O Gd O Gd O O", "tags": "0001010110010101001110110111000101111000000100001001010101111010110001011212121111122222121211121222222211212221121212112122121111212212112221111111111111111111111", "positions_angstrom": [[7.743, 0.365, 5.58], [9.655, 6.299, 8.198], [7.18, 1.645, 6.455], [6.106, 8.189, 12.531], [1.966, 5.513, 5.782], [2.385, 3.942, 9.637], [10.245, 7.582, 7.413], [2.035, 8.972, 10.258], [1.72, 10.407, 10.938], [6.762, 8.245, 5.385], [7.498, 1.3, 8.033], [8.971, 8.669, 11.668], [8.402, 5.485, 7.548], [5.719, 9.718, 12.529], [0.429, 5.288, 8.12], [9.84, 4.918, 15.43], [3.124, 0.401, 6.806], [3.268, 7.054, 7.544], [9.816, 7.58, 10.898], [1.029, 3.818, 10.576], [7.248, 4.838, 10.241], [9.973, 4.476, 5.828], [5.991, 5.75, 10.825], [6.49, 7.255, 11.255], [5.882, 6.712, 7.373], [0.896, 5.87, 12.845], [8.475, 0.465, 12.641], [7.264, 10.371, 10.163], [1.796, 0.036, 7.676], [5.55, 1.588, 6.255], [4.544, 6.226, 8.131], [0.734, 8.056, 10.296], [3.195, 3.532, 8.222], [9.153, 6.808, 9.639], [8.448, 3.994, 10.972], [0.492, 5.516, 14.363], [9.951, 4.101, 10.224], [1.057, 1.199, 8.57], [6.973, 10.341, 8.582], [4.412, 6.795, 5.246], [4.245, 4.676, 7.748], [9.366, 8.758, 5.394], [4.045, 2.17, 8.331], [5.299, 4.947, 12.032], [7.913, 9.271, 5.974], [8.308, 4.665, 6.151], [7.144, 5.593, 5.347], [2.264, 9.379, 8.722], [1.051, 2.282, 11.061], [2.872, 6.86, 5.966], [5.365, 10.351, 8.224], [4.863, 6.151, 9.695], [7.734, 9.245, 7.623], [3.21, 8.206, 11.07], [6.051, 6.814, 5.761], [9.737, 0.523, 10.248], [7.751, 3.126, 6.125], [8.346, 0.739, 11.028], [0.238, 4.585, 16.755], [4.75, 7.41, 13.172], [10.217, 6.492, 12.028], [1.903, 3.441, 7.21], [7.262, 7.84, 13.647], [0.908, 4.65, 6.688], [1.464, 4.59, 11.971], [3.282, 7.917, 12.678], [0.64, 10.018, 6.705], [0.274, 8.526, 6.214], [4.538, 0.976, 7.373], [0.765, 0.973, 10.181], [1.712, 7.989, 5.576], [8.012, 2.362, 11.018], [6.367, 7.485, 19.93], [2.33, 5.764, 21.733], [5.428, 2.396, 19.291], [10.303, 2.269, 21.527], [6.48, 6.627, 16.756], [2.331, 9.264, 21.736], [2.083, 2.312, 19.492], [1.932, 8.004, 17.983], [8.753, 6.084, 15.568], [6.298, 5.523, 18.588], [2.019, 2.055, 17.468], [3.796, 9.263, 23.134], [6.461, 0.52, 22.032], [7.576, 2.271, 21.734], [5.048, 5.769, 21.549], [6.461, 7.518, 22.032], [9.598, 3.358, 14.968], [5.091, 0.517, 23.506], [0.13, 8.682, 14.076], [7.907, 4.02, 23.55], [0.769, 2.418, 15.868], [4.488, 6.283, 18.672], [5.705, 3.734, 17.657], [7.573, 9.27, 21.737], [3.823, 9.05, 18.353], [3.796, 2.263, 23.134], [9.053, 2.268, 23.114], [10.345, 7.519, 23.481], [7.905, 0.521, 23.549], [10.302, 5.768, 21.526], [3.795, 5.763, 23.131], [5.048, 9.269, 21.55], [1.625, 7.278, 19.898], [3.43, 0.341, 17.466], [2.648, 7.513, 23.55], [1.54, 9.893, 17.237], [2.648, 4.013, 23.549], [5.092, 7.515, 23.507], [1.216, 0.514, 22.014], [8.366, 9.194, 15.706], [8.269, 7.541, 17.076], [1.216, 4.013, 22.012], [6.327, 0.548, 19.895], [2.648, 0.513, 23.554], [5.632, 9.191, 19.4], [9.053, 5.767, 23.114], [3.097, 5.53, 19.731], [3.733, 3.663, 19.569], [10.347, 4.015, 23.482], [6.825, 3.884, 14.806], [10.344, 0.518, 23.482], [5.092, 4.017, 23.508], [5.485, 1.0, 17.425], [5.049, 2.27, 21.551], [2.056, 5.912, 17.972], [7.019, 1.188, 15.176], [7.551, 0.238, 16.805], [3.504, 0.194, 15.487], [2.331, 2.262, 21.736], [8.826, 9.183, 13.652], [1.216, 7.514, 22.012], [9.052, 9.268, 23.114], [1.644, 9.537, 15.069], [7.575, 5.769, 21.735], [10.286, 7.924, 17.931], [6.507, 4.005, 19.961], [7.906, 7.518, 23.548], [6.461, 4.019, 22.032], [10.301, 9.268, 21.527], [3.733, 1.188, 19.292], [1.103, 0.638, 19.832], [1.262, 4.159, 19.88], [6.308, 5.908, 14.672], [10.442, 10.347, 18.492], [8.565, 4.377, 12.506], [5.315, 2.662, 15.697], [2.298, 6.672, 13.079], [3.662, 3.847, 13.038], [0.606, 0.752, 14.926], [2.202, 7.721, 15.98], [8.304, 6.063, 18.484], [4.42, 0.181, 13.641], [2.401, 5.476, 15.857], [2.1, 3.357, 14.868], [9.214, 0.942, 17.462], [2.89, 9.277, 13.438], [10.366, 5.818, 19.146], [4.304, 4.867, 14.912], [7.995, 2.556, 13.644], [7.133, 9.084, 17.967], [4.657, 2.098, 13.543]]}, "run_times": ["melt and quench of 2 cells with the learned potential PET-MAD, 64 runs (163 atoms): 2,871 to 4,697 s each on 4 vCPUs (AMD EPYC).", "r²SCAN relaxation in VASP, 126 runs (163 atoms): 988 to 4,144 s each on 16 vCPUs (AMD EPYC, Intel Xeon).", "HSE06 single point in VASP, 4 runs (163 atoms): 1,244 to 1,640 s each on 16 vCPUs (AMD EPYC, Intel Xeon)."]}